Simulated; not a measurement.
{"formula": "ScFeGeH", "space_group": "P4/nmm", "property": "magnetic ground state among collinear orders", "method": {"name": "r²SCAN", "program": "dft", "known_error": "On metals of V to Ni other than oxides and halides in our tests, it told rightly whether a magnet has a net moment or is an antiferromagnet in 82 of 96, made strong magnets' net moments 14% too large on average, and gave moments to 13 of 22 that have no magnetic order. Its competing phases and elements may have used any of our builds. Put on one zero, their energies agreed within 0.13 meV per atom in nine of ten, but about one magnetic run in fifty ended in another state."}, "notes": ["The moments are spins alone, and a site's is that within a sphere whose radius is about 0.4 of its atom's shortest bond.", "The polarisation is averaged over about 0.1 eV.", "Moments that are too large can reverse the polarisation's sign, as they do in iron.", "In our tests r²SCAN made most magnetic metals' net moments too large, a few by over half. A weak moment can be several times too large, and even a large one may not be real."], "caution": "Some of these results are doubtful; see the notes after them.", "structure": {"origin_choice": 2, "cell": {"a": 3.71, "c": 7.333}, "sites": [["Sc", "2c", 0.25, 0.25, 0.3601], ["Fe", "2a", 0.75, 0.25, 0], ["Ge", "2c", 0.25, 0.25, 0.7806], ["H", "2b", 0.75, 0.25, 0.5]], "relaxed_in": "r²SCAN", "starting_structure": "a calculated one from the Alexandria database"}, "values": {"magnetic_order": "ferromagnetic", "kind_of_order_is_decided_in_this_method": true, "net_moment_μB_per_formula_unit": 2.67, "magnetisation_T": 0.62, "site_moments_μB": {"Sc": 0.04, "Fe": 2.73, "Ge": -0.05}, "spin_polarisation_at_fermi_level_percent": 24, "list_of_orders": [{"order": "parallel spins", "energy_meV_per_magnetic_atom": 0}, {"order": "spins opposed in none of the Fe–Fe pairs at 2.62 Å and half at 7.33 Å", "energy_meV_per_magnetic_atom": 7.2}, {"order": "spins opposed in none of the Fe–Fe pairs at 2.62 Å and all at 7.33 Å", "energy_meV_per_magnetic_atom": 17.7}, {"order": "spins opposed in 1/4 of the Fe–Fe pairs at 2.62 Å and none at 7.33 Å", "energy_meV_per_magnetic_atom": 76}, {"order": "spins opposed in all of the Fe–Fe pairs at 2.62 Å and none at 7.33 Å", "energy_meV_per_magnetic_atom": 340}]}, "ground_state": {"method": "r²SCAN", "program": "dft", "energy_above_hull_meV_per_atom": 0}, "notes_on_the_results": {"notes": ["By their coarse meshes of k-points, the list's energies can be several meV off.", "This is the lowest state found from 12 collinear starts. The list's distances and energies, per Fe, are from rougher runs with fewer k-points, on the structure relaxed from parallel spins. With the two compared states relaxed and with the full k-points, the best other state of short period (spins opposed in none of the pairs at 2.62 Å and all at 7.33 Å) lies 14.9 meV per Fe higher. An order that turns over less often, as with two layers up and two down, or unevenly, as with one spin in four, lies closer to parallel spins, at +6.2 meV per Fe with the full k-points, but isn't counted as the best other state. The list leaves out further states, from +134 up."]}}